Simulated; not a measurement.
{"formula": "Hf2Cr3Al", "space_group": "R-3m", "property": "relaxed structure and formation energy", "method": {"name": "r²SCAN", "program": "dft", "known_error": "On magnetic metals in our tests, it missed measured formation enthalpies by 0.08 eV per atom and volumes by 2% on average. Its competing phases and elements may have used any of our builds. Put on one zero, their energies agreed within 0.13 meV per atom in nine of ten, but about one magnetic run in fifty ended in another state."}, "notes": ["A learned potential took the relaxation's first steps, and DFT finished it. No distortion of lower symmetry was looked for, except any that an order of spins or orbitals brings, so the crystal may be unstable against one.", "The values with spin–orbit coupling rest on a further run, with no atom moved and the spins started along c. All the others leave it out.", "The hull is built from a list of measured and predicted phases of these elements, in the same method. Most of those were relaxed by a learned potential and then loosely by DFT, which in a few left the potential's cell as it was.", "In our tests the cohesive energies of 22 transition metals missed by 0.4 eV per atom on average, and a compound carries its elements' errors in proportion.", "The states at the Fermi level are averaged over about 0.1 eV.", "The formation energy is relative to hcp Hf, antiferromagnetic bcc Cr and fcc Al.", "Our list of phases has no other structure of this formula, so none was compared.", "r²SCAN puts the magnetic metals Cr, Fe and Co too low in energy beside many of their compounds, so one that has been made can seem unstable, most of all where that element is among its competing phases. In our tests, the formation energies of CoSb, Co₂P, Zr₂Co, HfCo₂, FeGe, FeSi and Cr₃Si lay about 0.1 to 0.2 eV per atom above measured ones, but those of Pt's alloys with Cr or Fe (CrPt₃, FePt, FePt₃ and Fe₃Pt) lay about as far below.", "A non-collinear magnetic order, of which none was calculated, may be lower.", "r²SCAN can give a metal moments that are too large, or that the real one lacks, and can choose the wrong order.", "r²SCAN's large moments on Cr made several metals' volumes over 5% too large in our tests."], "caution": "Some of these results are doubtful; see the notes after them.", "structure": {"cell": {"a": 5.195, "c": 12.933}, "sites": [["Hf", "6c", 0, 0, 0.3787], ["Cr", "9d", 0.5, 0, 0.5], ["Al", "3a", 0, 0, 0]], "relaxed_in": "r²SCAN", "before_relaxation": {"source": "a calculated one from the Alexandria database", "space_group": "R-3m", "cell": {"a": 4.956, "c": 13.004}, "sites": [["Hf", "6c", 0, 0, 0.3805], ["Cr", "9d", 0.5, 0, 0.5], ["Al", "3a", 0, 0, 0]]}}, "values": {"formation_energy_eV_per_atom": -0.058, "energy_above_hull_meV_per_atom": 115, "cohesive_energy_eV_per_atom": 4.52, "band_gap_eV": 0.0, "states_at_fermi_level_per_eV_per_atom": 0.8, "unenhanced_sommerfeld_coefficient_mJ_per_K2_per_mol_of_atoms": 1.88, "density_g_per_cm3": 8.9, "volume_Å3_per_atom": 16.79, "magnetic_order": "antiferromagnetic", "kind_of_order_is_decided_in_this_method": true, "net_moment_μB_per_formula_unit": 0.0, "formation_energy_with_spin_orbit_eV_per_atom": -0.061, "band_gap_with_spin_orbit_eV": 0.0, "states_at_fermi_level_with_spin_orbit_per_eV_per_atom": 0.81, "dimensions_of_bonding": 3, "is_polar": false, "nearest_neighbours_Å": {"Cr–Cr": 2.6, "Cr–Al": 2.63, "Hf–Cr": 3.03}, "neighbours": {"Hf": "9 Cr (6 at 3.03 and 3 at 3.13 Å), 3 Al at 3.06 Å and 4 Hf (1 at 3.14 and 3 at 3.22 Å)", "Cr": "4 Cr at 2.60 Å, 2 Al at 2.63 Å and 6 Hf (4 at 3.03 and 2 at 3.13 Å) [icosahedron]", "Al": "6 Cr at 2.63 Å and 6 Hf at 3.06 Å [icosahedron]"}, "lowest_mixture_of_other_formulas": [{"formula": "Cr", "share_of_atoms": 0.5}, {"formula": "Hf4Al3", "space_group": "P6/mmm", "share_of_atoms": 0.389, "formation_energy_eV_per_atom": -0.446, "structure_is_from": "the Materials Project"}, {"formula": "Hf", "share_of_atoms": 0.111}], "energy_above_that_mixture_meV_per_atom": 115}, "notes_on_the_results": {"notes": ["In its magnetic order, a distortion strains the crystal by up to 1.8% and shifts atoms by up to 0.08 Å, which is averaged out in the structure that is given."]}, "run_times": {"relaxation_and_ground_state": ["The learned potential PET-OMat, first guess at the structure, which DFT may not use (6 atoms): 10 s on 4 vCPUs (AMD EPYC).", "r²SCAN single point, 11 runs: from 8 s (6 atoms, 8×8×8 k-mesh, light settings) to 28 s (12 atoms, 256 k-points, spin-polarised, light settings) on 4 vCPUs (AMD EPYC), summing to 3.3 min.", "r²SCAN single point, 12 runs (12 atoms): from 10 s (256 k-points, light settings) to 55 s (256 k-points, spin-polarised, light settings) on 16 vCPUs (AMD EPYC), summing to 6.1 min.", "r²SCAN relaxation, 10 runs: from 10 s (6 atoms, 1,024 k-points, 4 steps) to 46 s (12 atoms, 256 k-points, spin-polarised, 10 steps) on 16 vCPUs (AMD EPYC), summing to 3.1 min.", "r²SCAN single point, 4 runs (spin-polarised, light settings): from 31 s (6 atoms, 432 k-points) to 5.5 min (12 atoms, 256 k-points) on 4 vCPUs (AMD EPYC), summing to 12 min.", "r²SCAN single point with band energies (12 atoms, 480 k-points, bands at 311 k-points, spin-polarised): 84 s on 16 vCPUs (AMD EPYC).", "r²SCAN single point with density of states (12 atoms, 96 k-points, 768-point k-mesh for the density of states, spin-polarised): 31 s on 16 vCPUs (AMD EPYC).", "r²SCAN+SOC single point with density of states (12 atoms, 96 k-points, 768-point k-mesh for the density of states): 1.7 min on 16 vCPUs (AMD EPYC).", "Together these used 4.5 vCPU-hours."]}}